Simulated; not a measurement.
{"property": "segregation of a dopant, solute or vacancy to a planar fault", "host": "Ti", "host_structure": "hcp", "fault": "I2 stacking fault on (0 0 0 1)", "guest": "Al on a site of Ti", "series": ["Guests on sites of Ti at the I2 stacking fault on (0 0 0 1) in hcp Ti"], "definition": "A segregation energy is that of the cell with the guest at a site, less that with it at the reference, 10.5 Å from the fault's middle. A negative one means that the fault binds the guest.", "method": "r²SCAN, with plane waves and PAW, in a fixed periodic cell of 120 sites, in which the faults lie 23 Å apart and the guest 10.2 Å from its images. The learned potential PET-MAD, which knows no charge, relaxed 15 starts, with the guest or its neighbours pushed off each site. r²SCAN relaxed every atom, from each ideal site, keeping each start's symmetry. The plane waves faded out smoothly about a cutoff of 360 eV, with Gaussian smearing of 0.2 eV, and energies are taken to zero width. It was relaxed on 3×3×1 k-points, and its energy is on 6×6×2. The DFT code's search for lower electronic states ran on each final structure, on the coarser mesh, and included magnetic ones. PBEsol and RPBE repeated the main sites as single points on r²SCAN's structures, at 330 and 330 eV. The structures were scaled by 0.989 for PBEsol and 1.011 for RPBE, which brings the pure host to that functional's own volume. There is no spin–orbit coupling, and no vibration or temperature. Neighbours are listed out to 3.51 Å, or to 1.22 times the nearest one's distance if that is more.", "known_errors": "No segregation energy has been checked directly. The changes that they imply in an intrinsic fault's energy missed their check against four measured alloys of Cu and Ag, with 5 to 10% of solute: all fell, as measured, but the median error was 75% (8 mJ/m²), and the three of Cu fell too far. Wider or longer cells, or denser k-meshes, moved the energies of ten substitutional solutes in nonmagnetic elemental metals by 0.005 eV (5%) on average, and at most by 0.02. Larger cells weren't tried in compounds. A search with three times the starts and no symmetry changed one of 13 cases drawn at random, none of them an interstitial, by over 0.01 eV. That was Ni in TiN, by 0.06, which can leave its site in several directions. A metal's expansion is an estimate, corrected by the finer mesh's stress and a guessed stiffness, and can differ by 0.05 Å from its relaxed structure's.", "doubts": ["Some of these results are doubtful; see the notes after them."], "segregation_energy_on_the_site_nearest_the_fault's_middle_eV": {"r2SCAN": -0.206, "PBEsol": -0.205, "RPBE": -0.188}, "sites": [{"height_ang": -1.17, "segregation_energy_eV": {"r2SCAN": -0.206, "PBEsol": -0.205, "RPBE": -0.188}, "r2SCAN": {"without_the_guest": {"stacking": "cubic", "neighbours_ang": "3 Ti at 2.888, 3 Ti at 2.895, 6 Ti at 2.936"}, "neighbours_ang": "6 Ti at 2.879, 6 Ti at 2.919", "move_off_the_site_ang": 0.02, "moment_muB": -0.0, "segregation_on_the_coarser_mesh_eV": -0.2}}, {"height_ang": -3.51, "segregation_energy_eV": {"r2SCAN": -0.156, "PBEsol": -0.14, "RPBE": -0.132}, "r2SCAN": {"without_the_guest": {"stacking": "hexagonal", "neighbours_ang": "3 Ti at 2.883, 3 Ti at 2.888, 6 Ti at 2.936"}, "neighbours_ang": "5 Ti at 2.859, 1 Ti at 2.862, 6 Ti at 2.926", "move_off_the_site_ang": 0.02, "segregation_on_the_coarser_mesh_eV": -0.15}}, {"height_ang": -5.84, "segregation_energy_eV": {"r2SCAN": -0.005}, "r2SCAN": {"without_the_guest": {"stacking": "hexagonal", "neighbours_ang": "3 Ti at 2.868, 3 Ti at 2.883, 6 Ti at 2.936"}, "neighbours_ang": "6 Ti at 2.851, 6 Ti at 2.910", "move_off_the_site_ang": 0.01, "segregation_on_the_coarser_mesh_eV": -0.01}}, {"height_ang": -8.16, "segregation_energy_eV": {"r2SCAN": 0.018}, "r2SCAN": {"without_the_guest": {"stacking": "hexagonal", "neighbours_ang": "3 Ti at 2.868, 3 Ti at 2.876, 6 Ti at 2.936"}, "neighbours_ang": "6 Ti at 2.846, 6 Ti at 2.908", "move_off_the_site_ang": 0.0, "segregation_on_the_coarser_mesh_eV": 0.019}}, {"height_ang": -10.48, "role": "the reference", "stands_at_eV": 0.0, "r2SCAN": {"without_the_guest": {"stacking": "hexagonal", "neighbours_ang": "3 Ti at 2.871, 3 Ti at 2.876, 6 Ti at 2.936"}, "neighbours_ang": "6 Ti at 2.848, 6 Ti at 2.907", "move_off_the_site_ang": 0.0}}], "change_in_the_fault's_energy_for_each_percent_of_those_sites_mJ_per_m2": {"about": "It's an estimate for dilute guests spread at random, with no segregation. One part sums the energies on the 6 atomic planes of Ti nearest the fault, and is uncertain by about 2.3, from the reference alone. The other is from the fault's own stress, as each per cent changes the lattice by −0.046%, taken as alike along all axes.", "r2SCAN": -16.1, "its_parts": {"from_the_sites": -15.8}}, "relaxation_volume_at_the_reference_from_the_cell's_pressure_r2SCAN_ang3": -2.4, "clean_fault_r2SCAN": {"energy_mJ_per_m2": 343, "expansion_along_the_normal_ang": 0.08, "volume_for_each_site_ang3": 17.38}, "perfect_crystal_r2SCAN": {"space_group": "P6_3/mmc (194)", "unstrained_cell_to_which_the_indices_refer": {"a_ang": 2.936, "b_ang": 2.936, "c_ang": 4.639, "alpha": 90.0, "beta": 90.0, "gamma": 120.0}, "bulk_modulus_at_fixed_shape_and_sites_GPa": 117}, "structures_r2SCAN": {"about": "The atoms are those nearest the guest, in Å from it, with z along the fault's normal.", "cell_ang": [[8.808, -5.085, 0.0], [0.0, 10.17, 0.0], [-1.468, -0.848, 23.278]], "at_a_height_of_-1.17_ang": ["Al 0.000 0.000 0.000", "Ti 0.001 -1.690 2.330", "Ti -1.463 0.846 2.330", "Ti 1.433 -0.829 -2.355", "Ti -0.001 1.656 -2.355", "Ti 1.467 0.847 2.328", "Ti -1.436 -0.829 -2.355", "Ti 1.464 2.523 -0.030", "Ti 2.917 0.006 -0.030", "Ti -1.453 -2.530 -0.029", "Ti -2.918 0.006 -0.029", "Ti 1.454 -2.532 -0.029", "Ti -1.466 2.525 -0.029", "Ti -2.972 -1.716 2.366", "Ti 2.976 -1.716 2.366", "Ti 0.002 3.436 2.366", "Ti -0.001 -3.444 -2.389", "Ti -2.983 1.721 -2.389", "Ti 2.983 1.722 -2.389", "Ti 0.000 0.000 -4.670", "Ti 1.466 -0.844 4.652", "Ti 0.002 1.692 4.652", "Ti -1.463 -0.845 4.654", "Ti -1.472 -4.215 2.323", "Ti 1.476 -4.215 2.322", "Ti -4.386 0.833 2.323", "Ti -2.912 3.386 2.322", "Ti 4.389 -0.858 -2.356", "Ti 1.451 4.230 -2.356", "Ti 2.936 -3.373 -2.356"], "at_the_reference": ["Al 0.000 0.000 0.000", "Ti -1.443 -0.833 -2.309", "Ti 1.442 -0.833 -2.308", "Ti 0.000 1.666 -2.308", "Ti 1.444 -0.834 2.309", "Ti 0.000 1.668 2.309", "Ti -1.445 -0.834 2.309", "Ti 1.479 2.503 -0.004", "Ti 2.907 0.029 -0.004", "Ti -1.428 -2.532 -0.005", "Ti -2.907 0.029 -0.005", "Ti 1.429 -2.533 -0.004", "Ti -1.479 2.504 -0.004", "Ti 2.970 1.715 2.337", "Ti 0.000 -3.430 2.337", "Ti -2.970 1.715 2.337", "Ti 2.970 1.715 -2.338", "Ti 0.000 -3.429 -2.338", "Ti -2.970 1.715 -2.338", "Ti 0.000 0.000 4.611", "Ti 0.001 0.000 -4.623", "Ti -4.385 -0.838 2.316", "Ti -2.919 -3.378 2.316", "Ti 4.384 -0.838 -2.318", "Ti 1.466 4.216 -2.318", "Ti 2.918 -3.378 2.317", "Ti 2.918 -3.378 -2.319", "Ti -1.466 4.216 2.317", "Ti -1.466 4.216 -2.319", "Ti -4.385 -2.532 -0.005"]}, "notes_on_the_results": {"doubts": ["r²SCAN gave the host's atoms moments of up to 0.32 μB, though it isn't a magnet. It tends to overstate metals' magnetism."]}, "run_times": ["r²SCAN relaxation of the perfect crystal, in the DFT code (2 atoms): 17 s on 8 vCPUs (AMD EPYC).", "r²SCAN relaxation of a fault, with single points of it and of the perfect crystal, in the DFT code (10 atoms): 127 s on 16 vCPUs (AMD EPYC).", "a search of a guest's sites and forms on the learned potential PET-MAD (120 atoms): 39 s on 16 vCPUs (AMD EPYC).", "r²SCAN runs of the wide cell without a guest, in the DFT code, 2 runs (120 atoms): 193 to 194 s each on 16 vCPUs (AMD EPYC, Intel Xeon Platinum 8488C).", "r²SCAN relaxation and single point of a guest at one site, in the DFT code, 5 runs (120 atoms): 893 to 9,783 s each on 32 vCPUs (AMD EPYC, AMD EPYC 9755).", "PBEsol search for the perfect crystal's volume, in the DFT code (2 atoms): 5 s on 8 vCPUs (AMD EPYC).", "PBEsol single points on r²SCAN's structures, in the DFT code, 2 runs (120 atoms): 523 to 834 s each on 16 vCPUs (Intel Xeon).", "PBEsol single points on r²SCAN's structures, in the DFT code (120 atoms): 29 s on one H100.", "RPBE search for the perfect crystal's volume, in the DFT code (2 atoms): 7 s on 8 vCPUs (AMD EPYC).", "RPBE single points on r²SCAN's structures, in the DFT code, 2 runs (120 atoms): 757 to 1,751 s each on 16 vCPUs (Intel Xeon).", "RPBE single points on r²SCAN's structures, in the DFT code (120 atoms): 32 s on one H100."]}